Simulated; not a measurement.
{"formula": "YFeCoSi2", "space_group": "I-4m2", "property": "Bader charges", "method": {"name": "r²SCAN, with Bader's analysis of the density", "program": "our DFT code", "known_error": "In our tests on over 100 crystals, our DFT code's and VASP's mean charges of an element differed by 0.01 e in the median, and by about 0.3 e at most, in perchlorates, where our DFT code's match a calculation with all the electrons."}, "notes": ["A Bader charge is not an oxidation state: in a salt it's usually smaller, and in an alloy it also counts how the atoms share the space.", "Our own script averages the atoms' charges, and gives any maximum of the density on a bond between two like atoms of a non-metal or metalloid to those atoms.", "Electrons between the atoms, as in an electride, count as an atom's unless the density has a maximum there.", "The remaining notes are on the crystal's structure and ground state.", "r²SCAN puts the magnetic metals Cr, Fe and Co too low in energy beside many of their compounds, so one that has been made can seem unstable, most of all where that element is among its competing phases."], "caution": "The crystal's structure or ground state is in some doubt; see the notes after the results.", "values": {"mean_charges_e": {"Y": 1.73, "Fe": -0.5, "Co": -0.68, "Si": -0.28}, "mean_basin_volumes_Å3": {"Y": 14.2, "Fe": 13.8, "Co": 14.1, "Si": 15.7}}, "structure": {"cell": {"a": 3.921, "c": 9.548}, "sites": [["Y", "2a", 0, 0, 0], ["Fe", "2c", 0, 0.5, 0.25], ["Co", "2d", 0, 0.5, 0.75], ["Si", "4e", 0, 0, 0.3669]], "relaxed_in": "r²SCAN", "starting_structure": "a calculated one from the Open Quantum Materials Database"}, "ground_state": {"method": "r²SCAN", "program": "our DFT code", "energy_above_hull_meV_per_atom": 19, "magnetic_order": "ferrimagnetic"}, "notes_on_the_results": {"notes": ["The remaining notes are on the crystal's structure and ground state.", "DFT often gives a metal weak moments that the real one lacks, so this one's may not be real."]}, "run_times": {"this_property": ["Our DFT code, r²SCAN single point with Bader charges (5 atoms, 1,125 k-points, spin-polarised): 84 s on 4 vCPUs (AMD EPYC)."]}}